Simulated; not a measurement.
{"formula": "Zr2GaP", "space_group": "P2_1/m", "property": "optical response and colour of a metal", "method": {"name": "r²SCAN", "program": "dft", "known_error": "In our tests on 21 metals, its reflectance near 633 nm missed the measured one by 4 percentage points in the median, but by 19 to 28 in copper, TiN and AuAl₂, and in an earlier test by 38 in VN."}, "notes": ["The spectrum is that of independent particles, without local fields or spin–orbit coupling. The free electrons' damping isn't calculated, but taken as 0.1 eV. The transitions between bands are smeared by 0.1 eV, and their lifetimes, which would smooth peaks and dips, are left out.", "A reflectance is a flat surface's at normal incidence, and the colour is that of its mirror reflection in daylight. They and ε are means over polarisations. The film is free-standing and has that mean ε, and the sunlight is AM1.5G. The sphere is far smaller than the wavelength, and a value for a range is a mean over photon energy.", "The lowest plasmon is taken as the first energy at which ε₁ rises through zero with an ε₂ under 2, or under 5 if that zero is sharp. The strongest peak of energy loss can lie far higher. Over 8 eV ε₁ often grazes zero, so the plasmon can be many eV wide, and another zero could have counted. Its energy hasn't been tested against measurement."], "values": {"unscreened_plasma_energy_of_free_electrons_eV": 3.36, "least_unscreened_plasma_energy_over_polarisations_eV": 2.99, "polarisation_of_plasmon_and_onset": "in the direction in which the crystal conducts best", "lowest_plasmon_eV": 17.74, "interband_onset_eV": null, "reflectance_percent": {"450 nm": 47, "550 nm": 51, "633 nm": 52, "650 nm": 53}, "permittivity_at_633_nm": {"ε1": 1.4, "ε2": 20}, "interband_ε2": {"0.5 eV": 54, "0.75 eV": 43, "1 eV": 36, "1.25 eV": 30, "1.5 eV": 25, "2 eV": 19, "3 eV": 14, "5 eV": 11}, "colour_CIELAB": {"L*": 76, "a*": 0, "b*": 4, "C*": 4}, "sunlight_absorbed_by_an_opaque_piece_percent": 45, "daylight_through_a_10_nm_film_percent": 25, "width_of_hyperbolic_range_eV": 0.0, "absorption_of_a_small_sphere_in_water_um2_per_um3": {"400 to 700 nm": 15, "700 to 1350 nm": 5.2}, "mean_interband_ε2_from_800_to_2500_nm": 36}, "structure": {"cell": {"a": 5.357, "b": 3.735, "c": 7.568, "beta": 110.22}, "sites": [["Zr", "2e", 0.1993, 0.25, 0.4196], ["Zr", "2e", 0.7298, 0.25, 0.9365], ["Ga", "2e", 0.6167, 0.25, 0.2924], ["P", "2e", 0.1266, 0.25, 0.793]], "relaxed_in": "r²SCAN", "starting_structure": "a calculated one from the Alexandria database"}, "ground_state": {"method": "r²SCAN", "program": "dft", "energy_above_hull_meV_per_atom": 97, "magnetic_order": "none"}, "notes_on_the_results": {"notes": ["The free electrons' plasma energy is 3.36 eV (3.7 along b, 3.4 at 21° from a and 3.0 at 41° from c). The plasmon is given for light polarised in the direction in which the crystal conducts best. That polarisation's ε₁ first rises through zero at 1.49 eV, but with an ε₂ of 22 that is too damped to count as a plasmon. The lowest zero that is sharp, or has little loss, is the plasmon at 17.74 eV.", "Up to 8 eV, the mean ε₂ of the transitions between bands has a local peak of 12 at 6.4 eV. For light polarised in the direction in which the crystal conducts best, the ε₂ of the transitions between bands is already over 1 at 0.3 eV, the lowest energy that is looked at, so no onset is given. A clear window, in which it stays under 1 just above the plasmon, is looked for only where the plasmon lies under 5 eV.", "At 633 nm, by axis, ε is −0.34 + 23i at 17° from a, 1.9 + 19i along b and 2.7 + 18i at 37° from c. Depending on the polarisation, the reflectance runs from 49 to 56%, a contrast of 7 points.", "The absorption of a small sphere of it in water has no strong, clear peak between 0.5 and 5 eV, but rises to 45 μm² per μm³ by 5 eV. The sphere's plasmon needs ε₁ near −3.5 and a small ε₂.", "From 4.36 eV to 6.60 eV, ε₁ is negative for one polarisation and positive for another, and that is the widest of several such stretches. But to count as hyperbolic it has to be larger in size than ε₂ in both, and no such range is 0.05 eV wide. Within that stretch it comes nearest at 5.68 eV, where ε is −2.8 + 11i along b and 2.6 + 10i at 33° from a.", "The remaining notes are on the crystal's structure and ground state.", "The crystal lies 97 meV per atom above another structure of this formula, one built by analogy with a form of La₂GaP, in space group Cmcm."]}, "run_times": {"this_property": ["r²SCAN single point with independent-particle optics (8 atoms, 420 k-points, 210-point k-mesh for the optics, 107 bands, k·p interpolation between the k-points): 1.9 min on 4 vCPUs (Intel Xeon)."]}}